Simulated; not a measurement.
{"reaction": "Ir(dmap)3 → Ir(dmap)2 + dmap", "what": "Loss of dmap from tris(1-dimethylamino-2-propoxo)iridium as a radical, in the gas", "ligands": {"dmap": "1-dimethylamino-2-propoxo"}, "about": "Each species is calculated as one uncharged molecule in vacuum, in its lowest form found, whatever its form in a real solid, liquid or vapour. Molecules are chosen to fill series, and some have never been made.", "series": ["Loss of dmap from M(dmap)3 as a radical, in the gas", "Loss of X from IrX3 as a radical, in the gas"], "method": {"program": "The DFT code, in Gaussian basis sets, with all electrons and scalar relativity (X2C).", "structures": "Shapes, conformers and spins were searched with the learned potential OrbMol-v2. The lowest few of each spin were then relaxed in PBE0-D3(BJ), which also gave the harmonic vibrations. That used x2c-TZVPPall on C and H, and the energies' basis on other atoms.", "energies": "Single points on those structures, each with a search for lower electronic states, in x2c-TZVPPall (quadruple zeta from K on) with added diffuse functions, and with no counterpoise correction. Open shells are unrestricted, and so is a singlet where that lowers it. Each species has the spin that is lowest in ωB97M-V, which is the main method. ωB97M(2) is a double hybrid. Its second-order term can fail badly for a partly filled d shell, above all in the first row.", "thermal_terms": "An ideal gas at 1 bar, of rigid rotors with PBE0-D3(BJ)'s unscaled harmonic vibrations. The entropy of modes under about 100 cm⁻¹ is damped by Grimme's formula. Only one conformer counts, so entropies and free energies of floppy molecules are rough. All the methods share these terms, and the spin–orbit shift.", "charges_and_bond_orders": "Intrinsic charges and spin populations come from the DFT code's own form of intrinsic atomic orbitals, and bond orders are Wiberg–Mayer indices in similar orbitals.", "spin_orbit_coupling": "Its shift is that of self-consistent two-component PBE0, in a triple-zeta basis with spin–orbit core potentials on heavy atoms. A light degenerate radical has its first-order lowering instead, and a free F, Cl or Br atom has its hydride's shift plus that lowering (an atom's from the DFT code's built-in PBE atom)."}, "check_against_measurements": "This reaction counts as unchecked, as the check had too few cases like it. On 30 measured transition metals' bond enthalpies (nearly all to F, Cl or methyl, and none of them to Zr or Hf), ωB97M-V is off by a mean of 18 kJ/mol (4.8%), and passes the marks that were set beforehand.", "check_of_the_search": "Of 139 random reactions that were searched again, with 2.5 times the effort and other random starts, 0 of 263 species and 2 of 32 saddles came out over 4 kJ/mol lower. The largest fall in a barrier was 41 kJ/mol (13%). The reaction enthalpies moved by a mean of 0.1 kJ/mol (0.04%). That leaves out 1 whose repeat hadn't ended.", "doubts": ["Some of these results are doubtful; see the notes after them."], "products_less_reactants": {"enthalpy_at_298_K_kJ_per_mol": {"ωB97M-V": 236.2, "PBE0-D3(BJ)": 201.2, "r²SCAN-D4": 188.4, "ωB97M(2)": 251.7}, "agreement": "The 4 values agree on its sign. They span 63 kJ/mol, or 27% of ωB97M-V's.", "its_parts_kJ_per_mol": {"ωB97M-V electronic energy": 249.3, "spin–orbit shift": 1.8, "PBE0-D3(BJ) zero-point energy": -19.8, "heating to 298 K": 4.9}, "PBE0-D3(BJ)_entropy_at_298_K_J_per_mol_K": 267, "ωB97M-V_Gibbs_energy_at_1_bar_kJ_per_mol": {"298 K": 157, "500 K": 104, "700 K": 52}, "D3(BJ)_dispersion's_part_of_PBE0's_value_kJ_per_mol": 55.6}, "the_broken_bond_in_PBE0-D3(BJ)": {"ligand": "dmap", "binds": "by 2 of its 2 possible donor atoms", "distances_Å": {"Ir–O": 1.994, "Ir–N": 2.215}, "sum_of_those_bonds'_orders": 0.9, "ligand's_intrinsic_charge_e": -0.34, "ligand's_Bader_charge_e": -0.43, "electronic_energy_to_part_the_unrelaxed_fragments_kJ_per_mol": 505, "their_relaxation_afterwards_kJ_per_mol": {"the rest": -249, "the ligand": -42}}, "ceilings_on_the_rate": {"method": "A rough ceiling, as no path was searched: the equilibrium constant, times the rate at which the two products would rejoin if every collision of hard spheres 5 Å across did so, and at most kT/h. A barrier to rejoining, a change of spin or the need to line up makes the real rate lower, perhaps by powers of ten. It's the forward rate alone, in the high-pressure limit, so a small molecule at a reactor's pressure can be far slower, and a surface far faster. The rates aren't checked against measurements, and an error of 10 kJ/mol changes one 8-fold at 300 °C. The methods share their entropies, whose error can be tenfold too, and isn't in the spread.", "200 °C": {"log10_of_the_rate_per_s": {"ωB97M-V": -2.6, "PBE0-D3(BJ)": 1.3, "r²SCAN-D4": 2.7, "ωB97M(2)": -4.3}, "spread_across_methods_in_powers_of_ten": 7.0, "in_ωB97M-V": {"set_by": "the products' parting", "ΔH_kJ_per_mol": 235, "log10_of_the_prefactor_of_exp(−ΔH/RT)_per_s": 23.4}}, "300 °C": {"log10_of_the_rate_per_s": {"ωB97M-V": 1.9, "PBE0-D3(BJ)": 5.0, "r²SCAN-D4": 6.2, "ωB97M(2)": 0.4}, "spread_across_methods_in_powers_of_ten": 5.8, "in_ωB97M-V": {"set_by": "the products' parting", "ΔH_kJ_per_mol": 234, "log10_of_the_prefactor_of_exp(−ΔH/RT)_per_s": 23.2}}, "400 °C": {"log10_of_the_rate_per_s": {"ωB97M-V": 5.0, "PBE0-D3(BJ)": 7.7, "r²SCAN-D4": 8.7, "ωB97M(2)": 3.7}, "spread_across_methods_in_powers_of_ten": 4.9, "in_ωB97M-V": {"set_by": "the products' parting", "ΔH_kJ_per_mol": 233, "log10_of_the_prefactor_of_exp(−ΔH/RT)_per_s": 23.1}}}, "species": [{"species": "Ir(dmap)3", "name": "tris(1-dimethylamino-2-propoxo)iridium", "formula": "C15H36IrN3O3", "spin": "singlet", "spins_tried": ["singlet", "triplet", "quintet"], "starts_relaxed": {"by the learned potential": 46, "by DFT, until clearly higher": 6}, "in_PBE0-D3(BJ)": {"bonds_to_the_centre": [{"ligand": "dmap", "count": 3, "binds": "by 2 of its 2 possible donor atoms", "distances_Å": {"Ir–O": 1.994, "Ir–N": 2.215}, "sum_of_those_bonds'_orders": 0.9, "ligand's_intrinsic_charge_e": -0.34}], "angles_degrees": {"N–Ir–N": [102], "N–Ir–O": [81, 86, 170], "O–Ir–O": [90]}, "centre's_charge_e": {"intrinsic": 1.03, "Bader": 1.3}, "dipole_moment_D": 6.95, "highest_filled_level_eV": -4.51, "orbital_gap_eV": 4.08, "zero_point_energy_kJ_per_mol": 1373.7, "entropy_at_298_K_J_per_mol_K": 674, "strongest_harmonic_infrared_bands_[cm⁻¹,km/mol]": [[659, 172], [3018, 214], [3030, 341], [3039, 161], [3133, 161]], "atoms_Å": "Ir 0.000 0.000 0.000; O -1.133 1.355 -0.926; C -0.338 2.166 -1.719; C -1.174 3.272 -2.331; C 0.750 2.732 -0.829; N 1.496 1.625 -0.166; C 2.055 2.141 1.083; C 2.627 1.258 -1.033; H 0.130 1.584 -2.529; H -0.580 3.911 -2.988; H -1.981 2.830 -2.916; H -1.622 3.891 -1.549; H 0.264 3.324 -0.050; H 1.460 3.379 -1.358; H 2.615 1.361 1.595; H 1.254 2.483 1.732; H 2.726 2.986 0.885; H 3.266 2.134 -1.196; H 2.250 0.864 -1.970; H 3.218 0.479 -0.554; O -1.491 -1.318 -0.129; C -2.628 -0.797 0.466; C -3.729 -1.838 0.479; C -2.249 -0.385 1.874; N -1.102 0.567 1.838; C -1.648 1.931 1.764; C -0.380 0.455 3.105; H -2.984 0.091 -0.082; H -3.419 -2.717 1.049; H -3.936 -2.155 -0.544; H -4.652 -1.444 0.913; H -3.074 0.066 2.439; H -1.923 -1.283 2.404; H -0.833 2.653 1.779; H -2.297 2.115 2.627; H -2.187 2.054 0.830; H -1.042 0.689 3.948; H -0.010 -0.559 3.230; H 0.462 1.143 3.119; O 0.686 -0.619 -1.767; C 0.921 -1.983 -1.726; C 1.556 -2.439 -3.025; C 1.839 -2.244 -0.548; N 1.234 -1.701 0.701; C 2.319 -1.393 1.632; C 0.422 -2.766 1.312; H -0.018 -2.539 -1.576; H 0.897 -2.185 -3.855; H 2.512 -1.932 -3.183; H 1.725 -3.519 -3.034; H 2.771 -1.706 -0.732; H 2.078 -3.304 -0.402; H 1.915 -1.000 2.563; H 2.981 -0.651 1.194; H 2.904 -2.294 1.854; H -0.399 -3.018 0.649; H 0.000 -2.412 2.251; H 1.054 -3.639 1.515"}}, {"species": "Ir(dmap)2", "name": "bis(1-dimethylamino-2-propoxo)iridium", "formula": "C10H24IrN2O2", "spin": "doublet", "⟨S²⟩_in_ωB97M-V": 0.754, "spins_tried": ["doublet", "quartet"], "starts_relaxed": {"by the learned potential": 38, "by DFT, until clearly higher": 2}, "in_PBE0-D3(BJ)": {"bonds_to_the_centre": [{"ligand": "dmap", "count": 2, "binds": "by 2 of its 2 possible donor atoms", "distances_Å": {"Ir–O": 1.95, "Ir–N": 2.079}, "sum_of_those_bonds'_orders": 1.06, "ligand's_intrinsic_charge_e": -0.29}], "angles_degrees": {"N–Ir–N": [180], "N–Ir–O": [84, 96], "O–Ir–O": [178]}, "centre's_charge_e": {"intrinsic": 0.58, "Bader": 0.85}, "centre's_intrinsic_spin_population": 0.77, "dipole_moment_D": 0.23, "highest_filled_level_eV": -4.54, "orbital_gap_eV": 3.82, "zero_point_energy_kJ_per_mol": 912.3, "entropy_at_298_K_J_per_mol_K": 557, "strongest_harmonic_infrared_bands_[cm⁻¹,km/mol]": [[678, 170], [1122, 146], [2935, 135], [3010, 171], [3020, 250]], "atoms_Å": "Ir 0.000 0.000 0.000; O 1.278 -0.189 -1.461; C 2.466 -0.841 -1.116; C 3.611 -0.342 -1.974; C 2.751 -0.613 0.359; N 1.517 -0.834 1.150; C 1.278 -2.271 1.348; C 1.629 -0.193 2.464; H 2.356 -1.925 -1.294; H 3.374 -0.499 -3.027; H 3.760 0.728 -1.815; H 4.544 -0.865 -1.749; H 3.031 0.433 0.496; H 3.561 -1.250 0.737; H 1.201 -2.767 0.384; H 2.098 -2.716 1.927; H 0.339 -2.397 1.882; H 2.443 -0.644 3.044; H 0.683 -0.308 2.989; H 1.821 0.869 2.325; O -1.300 0.133 1.448; C -2.568 0.573 1.055; C -3.246 1.313 2.191; C -2.429 1.464 -0.168; N -1.518 0.831 -1.151; C -2.218 -0.216 -1.907; C -1.009 1.831 -2.096; H -3.196 -0.295 0.793; H -2.658 2.190 2.471; H -3.315 0.660 3.062; H -4.254 1.636 1.920; H -1.959 2.400 0.141; H -3.394 1.690 -0.639; H -1.507 -0.696 -2.578; H -3.040 0.220 -2.489; H -2.611 -0.964 -1.223; H -0.288 1.351 -2.755; H -1.832 2.260 -2.681; H -0.502 2.618 -1.541"}}, {"species": "dmap", "name": "1-dimethylamino-2-propoxyl radical", "formula": "C5H12NO", "smiles": "C[C@H]([O])CN(C)C", "spin": "doublet", "⟨S²⟩_in_ωB97M-V": 0.758}], "notes_on_the_results": {"doubts": ["Without the double hybrid the functionals' values of the reaction energy still span 48 kJ/mol, and no CCSD(T) decides between them."]}, "run_times": ["search over shapes, conformers and spins, with the learned potential OrbMol-v2, 3 runs (19 to 58 atoms): 47 to 428 s each on 4 vCPUs (AMD EPYC, Intel Xeon).", "PBE0-D3(BJ) relaxations and vibrations, in the DFT code (58 atoms): 2,161 s on 32 vCPUs (AMD EPYC).", "single points in four functionals, with PBE0's charges and bond orders, in the DFT code (58 atoms): 711 s on 32 vCPUs (AMD EPYC).", "PBE0-D3(BJ) relaxations and vibrations, in the DFT code (39 atoms): 4,615 s on 16 vCPUs (AMD EPYC).", "single points in four functionals, with PBE0's charges and bond orders, in the DFT code (39 atoms): 578 s on 16 vCPUs (AMD EPYC).", "PBE0-D3(BJ) relaxations and vibrations, in the DFT code (19 atoms): 68 s on 8 vCPUs (AMD EPYC).", "single points in four functionals, with PBE0's charges and bond orders, in the DFT code (19 atoms): 81 s on 8 vCPUs (AMD EPYC).", "PBE0 single points without and with spin–orbit coupling, in the DFT code (58 atoms): 61 s on 32 vCPUs (AMD EPYC).", "PBE0 single points without and with spin–orbit coupling, in the DFT code (39 atoms): 306 s on 16 vCPUs (AMD EPYC).", "PBE0 single points without and with spin–orbit coupling, in the DFT code (19 atoms): 89 s on 4 vCPUs (AMD EPYC).", "PBE0-D3(BJ) single points of the two unrelaxed fragments, in the DFT code (39 atoms): 58 s on 16 vCPUs (AMD EPYC)."]}